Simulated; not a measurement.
{"formula": "TbFe6Ge6", "space_group": "Cmcm", "property": "orbital make-up of the electronic states", "method": {"name": "r²SCAN, with Löwdin's projections of the states", "program": "our DFT code", "known_error": "In our tests on 61 crystals, our DFT code and VASP agreed within 0.05 eV on a centre and 1 point on a share nine times in ten, but another choice of orbitals often changes a share by 10 to 60% of itself, and typically moves a centre by 0.1 eV, or by 0.3 for an early metal's d and 0.7 for a metal's p."}, "notes": ["Our DFT code projects the states on free atoms' orbitals, made orthogonal by Löwdin's method, and our own script averages over energy, so counts and shares are approximate.", "A shell's centre is the mean energy of the middle 80% of its filled states, over all its element's atoms, and its marks are the means around their 10% and 90% points. Its count includes its share of the bonds, so a formally empty shell has one too.", "Energies are from the Fermi level, and states are counted down to −12 eV, or −17 for Tb 5d, Ge 4s and Ge 4p. A shell may have gaps between its marks, so its centre is a mean and needn't be a level. Weight in a distant band can pull a mark far out, and the centre too.", "Densities of states are of both spins, and are converged to about 5%, except beside narrow peaks and in dips. Those at the Fermi level are averaged over about 0.1 eV, so beside a steep edge they take in its tail.", "The rest of the states lies in shells that aren't named, such as most elements' outer s, or in no orbital, as between the atoms. Most metals' empty p shells aren't projected on, so their neighbours' counts and shares take in part of that weight.", "The d shell of Tb is wide enough to take in part of the neighbours' states, so its weight in the filled states and at the Fermi level can be too high.", "The remaining notes are on the crystal's structure and ground state.", "Tb is calculated as trivalent, with its 4f electrons held in the core, so their moment and levels are left out. Its PAW file is pslibrary's, regenerated with an added f projector that was set by agreement with VASP.", "r²SCAN puts the magnetic metals Cr, Fe and Co too low in energy beside many of their compounds, so one that has been made can seem unstable, most of all where that element is among its competing phases.", "r²SCAN can give a metal moments that are too large, or that the real one lacks, and can choose the wrong order."], "structure": {"cell": {"a": 8.178, "b": 17.703, "c": 5.129}, "sites": [["Tb", "4c", 0, 0.1275, 0.25], ["Fe", "8d", 0.25, 0.25, 0], ["Fe", "8e", 0.2499, 0, 0], ["Fe", "8g", 0.2495, 0.3751, 0.25], ["Ge", "4c", 0, 0.2955, 0.25], ["Ge", "4c", 0, 0.46, 0.25], ["Ge", "4c", 0, 0.7895, 0.25], ["Ge", "4c", 0, 0.9579, 0.25], ["Ge", "8g", 0.1535, 0.6247, 0.25]], "relaxed_in": "r²SCAN", "starting_structure": "a measured one from the Crystallography Open Database"}, "values": {"filled_shells": {"Tb 5d": {"electrons_per_atom": 2.6, "centre_eV": -3.51, "lower_mark_eV": -9.2, "upper_mark_eV": -0.7}, "Fe 3d": {"electrons_per_atom": 6.8, "centre_eV": -2.92, "lower_mark_eV": -5.0, "upper_mark_eV": -1.0}, "Ge 4s": {"electrons_per_atom": 1.4, "centre_eV": -9.34, "lower_mark_eV": -12.0, "upper_mark_eV": -4.3}, "Ge 4p": {"electrons_per_atom": 2.9, "centre_eV": -4.07, "lower_mark_eV": -8.2, "upper_mark_eV": -1.3}}, "states_at_the_fermi_level_per_eV_per_atom": 0.35, "mean_states_per_eV_per_atom_in_ranges_from_the_fermi_level": {"−1.5 to 0 eV": 0.52, "−0.3 to 0 eV": 0.29, "0 to 0.3 eV": 0.44, "0 to 1.5 eV": 0.75}, "shares_at_the_fermi_level_percent": {"Fe 3d": 61, "Ge 4p": 20, "Tb 5d": 10, "Ge 4s": 4, "the rest": 5}, "states_at_the_fermi_level_per_eV_per_atom_of_its_element": {"Tb 5d": 0.44, "Fe 3d": 0.47, "Ge 4s": 0.033, "Ge 4p": 0.15}}, "ground_state": {"method": "r²SCAN", "program": "our DFT code", "energy_above_hull_meV_per_atom": 2, "magnetic_order_without_4f_moments": "antiferromagnetic"}, "notes_on_the_results": {"notes": ["Within 1.5 eV of the Fermi level the density of states, per eV and atom and averaged over about 0.1 eV, is highest (1.40) at +1.15 eV. It stays above half of that from +0.93 to +1.48 eV. Within 1.5 eV of the Fermi level it is lowest (0.27) at −0.15 eV."]}, "run_times": {"this_property": ["Our DFT code, r²SCAN single point with density of states (52 atoms, 105 k-points, 416-point k-mesh for the density of states, spin-polarised): 24 min on 16 vCPUs (AMD EPYC)."]}}